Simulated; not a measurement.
{"formula": "ZrTi2PdO", "space_group": "I4/mcm", "property": "electric field gradients and quadrupole couplings", "method": {"name": "r²SCAN", "program": "dft", "known_error": "In our tests on 74 crystals, none a known magnet or with a U, 83 quadrupole couplings lay typically 10% from the measured ones, but small ones can be far off, and in four salts with nearly degenerate d orbitals Fe's Mössbauer splittings were mostly 1.6 to 3 times too large."}, "notes": ["The gradients are for atoms at rest. Vzz is the tensor's principal value of largest size. A coupling is the size of eQVzz/h, for the isotope's tabulated quadrupole moment Q (Stone, IAEA, INDC(NDS)-0833, 2021).", "The gradients are those of the magnetic state, whose order, uneven filling of the orbitals or slight distortion can give a site a gradient or an asymmetry that the structure's symmetry forbids. Where it makes a site's atoms differ, the largest is given. An NQR line leaves out the hyperfine field of that order, which would split it."], "caution": "Some of these results are doubtful; see the notes after them.", "values": {"sites": {"Zr": {"Vzz_1e21_V_per_m2": 3.5, "asymmetry": 0.0, "isotope": "91Zr", "quadrupole_coupling_size_MHz": 14.9, "highest_NQR_line_MHz": 4.47}, "Ti": {"Vzz_1e21_V_per_m2": 1.7, "asymmetry": 0.42, "Vzz_axis": "along c", "isotope": "49Ti", "quadrupole_coupling_size_MHz": 10.2, "highest_NQR_line_MHz": 2.14}, "Pd": {"Vzz_1e21_V_per_m2": null}, "O": {"Vzz_1e21_V_per_m2": 1.34, "asymmetry": 0.0, "isotope": "17O", "quadrupole_coupling_size_MHz": 0.831, "highest_NQR_line_MHz": 0.249}}}, "structure": {"cell": {"a": 5.645, "c": 9.234}, "sites": [["Zr", "4a", 0, 0, 0.25], ["Ti", "8h", 0.1852, 0.6852, 0], ["Pd", "4b", 0, 0.5, 0.25], ["O", "4c", 0, 0, 0]], "relaxed_in": "r²SCAN", "starting_structure": "a calculated one, made by putting other elements into a structure from the Materials Project or the Crystallography Open Database and relaxing it with the learned potential PET-OMat"}, "ground_state": {"method": "r²SCAN", "program": "dft", "energy_above_hull_meV_per_atom": 15, "magnetic_order": "antiferromagnetic"}, "notes_on_the_results": {"notes": ["In 10²¹ V/m², Vzz comes out as −4.64 (asymmetry 0.00) at Pd. That isn't given as a value, since it's what is left of large parts that cancel, on which our codes have disagreed.", "At Zr and O, a coarser mesh of k-points may change the gradient by up to a quarter, or by 0.04 × 10²¹ V/m² where it is small.", "The remaining notes are on the crystal's structure and ground state.", "DFT often gives a metal weak moments that the real one lacks, so this one's may not be real."]}, "run_times": {"this_property": ["r²SCAN single point with electric field gradients, 2 runs (20 atoms, spin-polarised): 46 s (294 k-points) and 83 s (640 k-points) on 16 vCPUs (AMD EPYC)."]}}